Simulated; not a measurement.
{"formula": "InCr(BF4)F2", "space_group": "P1", "property": "infrared spectrum", "method": {"name": "r²SCAN+U (U = 1 eV on Cr), from the harmonic vibrations at Γ and the Born charges, with those charges from Berry phases, and with the electronic permittivity in HSE06", "program": "dft", "known_error": "In our tests of r²SCAN on 200 measured infrared and Raman lines of 41 crystals, half of the frequencies were within 1.6% and nine in ten within 7%, soft ones worst, but no intensity was compared with a measurement; none of those tests was on a magnet."}, "notes": ["In our tests HSE06's electronic permittivity was 5% below the measured one in MnO, and 7 to 25% below PBEsol+U's in four oxides.", "By symmetry, the optical modes are 24A, seen in both Raman and infrared spectra.", "Only a few kinds of bond are examined in naming a mode's motion, so it may also stretch others.", "The lines are at their harmonic, transverse frequencies. Stability away from Γ wasn't calculated. Intensities are areas, averaged over directions and for a mole of the formula as it's written. A relative one has the largest as 100. Only the main shares of the kinetic energy are given.", "The remaining notes are on the crystal's structure and ground state.", "In our tests on five chlorides and bromides, the gap in r²SCAN with a U was up to 1.5 eV too narrow. We have tested no fluoride, whose gap may be several eV too narrow.", "r²SCAN+U can choose the wrong magnetic order, or give one to a crystal that really has none."], "caution": "Some of these results are doubtful; see the notes after them.", "values": {"infrared_active_lines": 24, "strongest_line_cm-1": 1134, "its_intensity_km_per_mol": 958, "total_intensity_km_per_mol": 4002, "highest_polar_longitudinal_frequency_cm-1": 1189, "lines": [{"frequency_cm-1": 54, "symmetry": "A", "relative_intensity": 0, "raman_active": true, "kinetic_energy": "F 94%", "motion": "turns BF₄ groups"}, {"frequency_cm-1": 63, "symmetry": "A", "relative_intensity": 0, "raman_active": true, "kinetic_energy": "F 59%, In 29%"}, {"frequency_cm-1": 81, "symmetry": "A", "relative_intensity": 2, "raman_active": true, "kinetic_energy": "F 65%, In 31%"}, {"frequency_cm-1": 85, "symmetry": "A", "relative_intensity": 1, "raman_active": true, "kinetic_energy": "F 49%, In 41%"}, {"frequency_cm-1": 91, "symmetry": "A", "relative_intensity": 0, "raman_active": true, "kinetic_energy": "F 92%", "motion": "turns BF₄ groups"}, {"frequency_cm-1": 104, "symmetry": "A", "relative_intensity": 3, "raman_active": true, "kinetic_energy": "F 77%, In 19%"}, {"frequency_cm-1": 121, "symmetry": "A", "relative_intensity": 4, "raman_active": true, "kinetic_energy": "F 45%, Cr 41%"}, {"frequency_cm-1": 126, "symmetry": "A", "relative_intensity": 4, "raman_active": true, "kinetic_energy": "F 76%"}, {"frequency_cm-1": 147, "symmetry": "A", "relative_intensity": 0, "raman_active": true, "kinetic_energy": "F 61%, Cr 29%"}, {"frequency_cm-1": 170, "symmetry": "A", "relative_intensity": 9, "raman_active": true, "kinetic_energy": "F 70%, Cr 29%"}, {"frequency_cm-1": 233, "symmetry": "A", "relative_intensity": 9, "raman_active": true, "kinetic_energy": "F 75%"}, {"frequency_cm-1": 251, "symmetry": "A", "relative_intensity": 12, "raman_active": true, "kinetic_energy": "F 84%"}, {"frequency_cm-1": 319, "symmetry": "A", "relative_intensity": 15, "raman_active": true, "kinetic_energy": "F 58%, Cr 41%", "motion": "stretches Cr–F"}, {"frequency_cm-1": 335, "symmetry": "A", "relative_intensity": 3, "raman_active": true, "kinetic_energy": "F 95%", "motion": "bends BF₄ groups"}, {"frequency_cm-1": 374, "symmetry": "A", "relative_intensity": 3, "raman_active": true, "kinetic_energy": "F 97%", "motion": "bends BF₄ groups"}, {"frequency_cm-1": 461, "symmetry": "A", "relative_intensity": 7, "raman_active": true, "kinetic_energy": "F 96%", "motion": "stretches Cr–F"}, {"frequency_cm-1": 495, "symmetry": "A", "relative_intensity": 4, "raman_active": true, "kinetic_energy": "F 89%", "motion": "bends BF₄ groups"}, {"frequency_cm-1": 511, "symmetry": "A", "relative_intensity": 56, "raman_active": true, "kinetic_energy": "F 61%, Cr 39%", "motion": "stretches Cr–F"}, {"frequency_cm-1": 522, "symmetry": "A", "relative_intensity": 2, "raman_active": true, "kinetic_energy": "F 91%", "motion": "bends BF₄ groups"}, {"frequency_cm-1": 547, "symmetry": "A", "relative_intensity": 2, "raman_active": true, "kinetic_energy": "F 92%", "motion": "bends BF₄ groups"}, {"frequency_cm-1": 773, "symmetry": "A", "relative_intensity": 5, "raman_active": true, "kinetic_energy": "F 97%", "motion": "stretches B–F symmetrically"}, {"frequency_cm-1": 910, "symmetry": "A", "relative_intensity": 96, "raman_active": true, "kinetic_energy": "B 84%, F 16%", "motion": "stretches B–F antisymmetrically"}, {"frequency_cm-1": 1026, "symmetry": "A", "relative_intensity": 80, "raman_active": true, "kinetic_energy": "B 77%, F 23%", "motion": "stretches B–F antisymmetrically"}, {"frequency_cm-1": 1134, "symmetry": "A", "relative_intensity": 100, "raman_active": true, "kinetic_energy": "B 79%, F 21%", "motion": "stretches B–F antisymmetrically"}]}, "structure": {"cell": {"a": 4.822, "b": 5.489, "c": 5.922, "alpha": 96.1, "beta": 100.01, "gamma": 104.5}, "sites": [["In", "1a", 0, 0, 0], ["Cr", "1a", 0.2692, 0.7944, 0.6004], ["B", "1a", 0.6797, 0.3293, 0.461], ["F", "1a", 0.0164, 0.8353, 0.3279], ["F", "1a", 0.459, 0.4487, 0.4368], ["F", "1a", 0.5255, 0.7656, 0.8785], ["F", "1a", 0.5902, 0.1038, 0.5623], ["F", "1a", 0.7515, 0.2659, 0.2523], ["F", "1a", 0.9331, 0.4835, 0.6244]], "relaxed_in": "r²SCAN+U (U = 1 eV on Cr)", "starting_structure": "a calculated one from the Alexandria database"}, "ground_state": {"method": "r²SCAN+U", "program": "dft", "energy_above_hull_meV_per_atom": 92, "magnetic_order": "ferromagnetic", "kind_of_order_is_decided_in_this_method": false}, "notes_on_the_results": {"notes": ["The second strongest line, at 910 cm⁻¹, is 96% as strong as the strongest, so a small error could make them change places.", "The Born charges, as means over directions and each element's atoms, are 1.71 for In, 2.24 for Cr, 2.70 for B and −1.11 for F. A line's dipole needn't follow from the mean Born charges, since their principal values run from 1.00 to 2.10 for In, from 1.76 to 2.90 for Cr and from −2.67 to −0.42 for F.", "The remaining notes are on the crystal's structure and ground state.", "The lowest calculated mixture of competing phases rests on the fitted energy of Cr, with which that metal's compounds are usually off by 0.1 eV for each of its atoms, and seldom by over 0.3. Alloys and other metal-rich compounds of Cr are left out in r²SCAN+U, and one of them might lower the mixture.", "The magnetic order is undecided, since the lowest states are too close to rank with confidence.", "The gap depends on the order: in r²SCAN+U and on the same k-points, another state, with opposed spins and no net moment, has a gap that is 0.15 eV wider."]}, "run_times": {"this_property": ["r²SCAN+U finite-difference Γ-point phonons with their ground state (9 atoms, 120 k-points, spin-polarised): 5.4 min on 16 vCPUs (AMD EPYC).", "r²SCAN+U single point with Berry-phase polarisation, 55 runs (9 atoms, 180 k-points, spin-polarised): 11 to 21 s each on 16 vCPUs (AMD EPYC), summing to 14 min.", "HSE06 single point (9 atoms, 36 k-points, spin-polarised): 1.9 min on 16 vCPUs (AMD EPYC).", "HSE06 DFPT permittivity and Born charges with their ground state (9 atoms, 36 k-points, further k-points of its own for the field's response, spin-polarised): 4.1 min on 16 vCPUs (AMD EPYC).", "Together these used 6.8 vCPU-hours."]}}